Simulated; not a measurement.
{"formula": "Cr2Ni9Cu", "space_group": "P4/mmm", "property": "relaxed structure and formation energy", "method": {"name": "r²SCAN", "program": "dft", "known_error": "On magnetic metals in our tests, it missed measured formation enthalpies by 0.08 eV per atom and volumes by 2% on average. Its competing phases and elements may have used any of our builds. Put on one zero, their energies agreed within 0.13 meV per atom in nine of ten, but about one magnetic run in fifty ended in another state."}, "notes": ["A learned potential took the relaxation's first steps, and DFT finished it. No distortion of lower symmetry was looked for, except any that an order of spins or orbitals brings, so the crystal may be unstable against one.", "The hull is built from a list of measured and predicted phases of these elements, in the same method. Most of those were relaxed by a learned potential and then loosely by DFT, which in a few left the potential's cell as it was.", "In our tests the cohesive energies of 22 transition metals missed by 0.4 eV per atom on average, and a compound carries its elements' errors in proportion.", "The states at the Fermi level are averaged over about 0.1 eV.", "A label such as Ni1 counts that element's sites, in the structure's order.", "The formation energy is relative to antiferromagnetic bcc Cr, ferromagnetic fcc Ni and fcc Cu.", "Our list of phases has no other structure of this formula, so none was compared.", "r²SCAN puts the magnetic metals Cr, Fe and Co too low in energy beside many of their compounds, so one that has been made can seem unstable, most of all where that element is among its competing phases. In our tests, the formation energies of CoSb, Co₂P, Zr₂Co, HfCo₂, FeGe, FeSi and Cr₃Si lay about 0.1 to 0.2 eV per atom above measured ones, but those of Pt's alloys with Cr or Fe (CrPt₃, FePt, FePt₃ and Fe₃Pt) lay about as far below.", "r²SCAN can give a metal moments that are too large, or that the real one lacks, and can choose the wrong order."], "caution": "Some of these results are doubtful; see the notes after them.", "values": {"formation_energy_eV_per_atom": 0.034, "energy_above_hull_meV_per_atom": 34, "cohesive_energy_eV_per_atom": 4.36, "band_gap_eV": 0.0, "states_at_fermi_level_per_eV_per_atom": 0.99, "unenhanced_sommerfeld_coefficient_mJ_per_K2_per_mol_of_atoms": 2.34, "density_g_per_cm3": 8.82, "volume_Å3_per_atom": 10.92, "magnetic_order": "ferrimagnetic", "kind_of_order_is_decided_in_this_method": true, "net_moment_μB_per_formula_unit": 3.23, "dimensions_of_bonding": 3, "is_polar": false, "nearest_neighbours_Å": {"Ni–Cu": 2.48, "Ni–Ni": 2.48, "Cr–Ni": 2.49}, "neighbours": {"Cr": "12 Ni (8 at 2.49 and 4 at 2.51 Å) [cuboctahedron]", "Ni1": "8 Ni at 2.48 Å and 4 Cu at 2.49 Å [cuboctahedron]", "Ni2": "8 Ni (4 at 2.49 and 4 at 2.50 Å) and 4 Cr at 2.51 Å [cuboctahedron]", "Ni3": "4 Cr at 2.49 Å and 8 Ni (4 at 2.49 and 4 at 2.50 Å) [cuboctahedron]", "Ni4": "8 Ni (2 at 2.48 and 6 at 2.49 Å), 2 Cu at 2.48 Å and 2 Cr at 2.49 Å [cuboctahedron]", "Cu": "12 Ni (8 at 2.48 and 4 at 2.49 Å) [cuboctahedron]"}, "shortest_distances_of_other_pairs_Å": {"Cr–Cu": 3.5, "Cr–Cr": 3.52, "Cu–Cu": 3.52}, "lowest_mixture_of_other_formulas": [{"formula": "Ni", "share_of_atoms": 0.75}, {"formula": "Cr", "share_of_atoms": 0.167}, {"formula": "Cu", "share_of_atoms": 0.083}], "energy_above_that_mixture_meV_per_atom": 34}, "structure": {"cell": {"a": 3.522, "c": 10.567}, "sites": [["Cr", "2g", 0, 0, 0.3313], ["Ni", "1c", 0.5, 0.5, 0], ["Ni", "2e", 0, 0.5, 0.5], ["Ni", "2h", 0.5, 0.5, 0.3322], ["Ni", "4i", 0, 0.5, 0.1649], ["Cu", "1a", 0, 0, 0]], "relaxed_in": "r²SCAN", "before_relaxation": {"source": "a calculated one from the Alexandria database", "space_group": "P4/mmm", "cell": {"a": 3.54, "c": 10.62}, "sites": [["Cr", "2g", 0, 0, 0.3296], ["Ni", "1c", 0.5, 0.5, 0], ["Ni", "2e", 0, 0.5, 0.5], ["Ni", "2h", 0.5, 0.5, 0.3346], ["Ni", "4i", 0, 0.5, 0.1693], ["Cu", "1a", 0, 0, 0]]}}, "notes_on_the_results": {"notes": ["In its magnetic order, a distortion shifts atoms by up to 0.02 Å, which is averaged out in the structure that is given."]}, "run_times": {"relaxation_and_ground_state": ["The learned potential PET-OMat, first guess at the structure, which DFT may not use (12 atoms): 9 s on 4 vCPUs (Intel Xeon).", "r²SCAN single point, 7 runs (12 atoms): from 11 s (324 k-points, light settings) to 31 s (324 k-points, spin-polarised, light settings) on 4 vCPUs (AMD EPYC), summing to 2.5 min.", "r²SCAN single point, 15 runs (spin-polarised): from 15 s (24 atoms, 192 k-points, light settings) to 59 s (24 atoms, 200 k-points, light settings) on 16 vCPUs (AMD EPYC), summing to 7.3 min.", "r²SCAN relaxation, 4 runs (spin-polarised): from 19 s (12 atoms, 288 k-points, 5 steps) to 34 s (24 atoms, 144 k-points, 5 steps) on 16 vCPUs (AMD EPYC), summing to 1.7 min.", "r²SCAN single point with band energies (24 atoms, 400 k-points, bands at 101 k-points, spin-polarised): 70 s on 16 vCPUs (AMD EPYC).", "Together these used 2.9 vCPU-hours."]}}